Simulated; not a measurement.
{"property": "binding of a point defect to a dislocation", "host": "GaN", "host_structure": "wurtzite", "dislocation": "threading edge (a-type) dislocation", "burgers_vector": "1/3⟨11-20⟩, 3.18 Å long", "line": "[0001]", "glide_plane": "{1-100}", "form": "5/7 ring (rings as seen along the line)", "defect": "Fe in place of Ga", "series": ["Substitutes for Ga, and its vacancy, at the threading edge (a-type) dislocation (5/7 ring) in GaN, by defect", "Fe in place of Ga at the dislocations of GaN, by dislocation"], "definition": "The defect's energy in the perfect crystal less that at its best place found at the core, each over the same cell without it, so that a positive value means attraction. The defect is defined by the atoms added and removed, and may take any shape. The main value has the Fermi level 51% of the way up each method's own gap, which is about as near to the middle as the clean cores stay neutral in HSE06, and on each side the charge that HSE06 makes stable there, among those found. The cores' own bands keep their filling.", "cell": "A periodic cell of 680 atoms, 10.4 Å long along the line, has two straight dislocations of opposite sign. Each lies 17 Å from the nearest other, and the cell was strained to cancel its mean stress, except along the line. One dislocation takes the defect.", "method": "Plane-wave PAW DFT in our DFT code, at 0 K, with no vibrations or spin–orbit coupling. Every run has a cutoff of 330 eV (the middle of its fade, and below the program's default for many elements) and Gaussian smearing of 0.01 eV. r²SCAN relaxed the structures, at its own lattice. The values in HSE06 and a dielectric-dependent r²SCAN hybrid (18.4% exact exchange, which is 1/ε∞ in r²SCAN) are single points on those. Each supercell's energy follows our DFT code's search for lower electronic states, magnetic ones included. The reference is a perfect supercell of 672 atoms with the same length along the line. Forces are under 0.02 eV/Å, at the k-point (¼, ¼, ¼). Charged cells have Kumagai and Oba's correction, with r²SCAN's static permittivity (a mean of 9.9), and the two cells are aligned by the potential at the atoms farthest from the cores. A charge counts only where our own test finds its carriers bound to the defect, and not spread through the cell or along a core. A carrier that only a hybrid's own relaxation would trap is missed.", "search": "At the core the learned potential PET-OMat made 62 relaxations, from unlike sites and from random leaps. At each charge of the main search another learned potential relaxed 41 starts. DFT relaxed 16 structures: the lowest of those and some sites picked for their strain or bonding, and at other charges its own lowest and some with a bond opened. The perfect crystal was searched likewise, with 3 in DFT.", "known_errors": "This kind of calculation missed its small check against measurements. In Si, r²SCAN binds neutral O 44% and neutral B 90% more strongly than measured, and neutral Au 53% more weakly, though measurements average over sites. A weaker check of sites, mostly against images of nitride alloys, passed with 9 of 10: in eight cases in GaN, AlN and diamond (four from one experiment) r²SCAN puts the solute on the observed side of the core, as its size alone would, and in GaN it picks the dislocation that gathers more Al, but not the one that gathers more Mg. Binding energies in other hosts, and the charge levels, are unchecked. In 15 repeats, a cell with 1.8 times the atoms changed r²SCAN's binding by 0.025 eV (3%) on average, and by up to 0.08 eV (20%) for a charged dopant in GaAs. In 5, a longer line changed it by 0.016 eV (1%) on average. In 29 random cases, two searches from different seeds, one twice as wide and neither with exchanges of atoms, gave main values within 0.05 eV in 25. For a vacancy and an interstitial in SiC they differed by 0.6 and 0.7 eV (19 and 66%). In 6 cases the energy at some charge differed by over 0.1 eV, so the other charges and the levels are less sure. On 67 bindings in 14 semiconductors, r²SCAN in VASP differed by 0.024 eV (2%) on average, and at most by 0.18 eV (43%), for Cu in InP. That leaves out five in which VASP ended in another spin state, and those in which it gave no value. In 58 tests of r²SCAN, PBEsol and RPBE on small cells, these settings gave forces within 0.5% of those at 600 eV with the default cores.", "charge": {"at_the_core": 1, "in_the_perfect_crystal": 0}, "binding_energy_eV": {"r²SCAN": 0.98, "HSE06": 1.05, "dielectric-dependent r²SCAN hybrid": 0.91}, "agreement": "All find attraction. They span 0.14 eV, or 14% of their mean size.", "by_charge": {"+1": {"r²SCAN at the core": "3 N at 1.87–1.96 Å, 4.0 μB", "r²SCAN in the perfect crystal": "4 N at 1.92–1.95 Å, 4.0 μB", "binding_eV": {"r²SCAN": 2.18, "HSE06": 2.74}}, "0": {"r²SCAN at the core": "3 N at 1.81–1.89 Å, 3.0 μB", "r²SCAN in the perfect crystal": "4 N at 1.97 Å, 5.0 μB", "binding_eV": {"r²SCAN": 0.86, "HSE06": 0.51}}, "−1": {"r²SCAN at the core": "3 N at 1.80–1.90 Å, 4.0 μB", "r²SCAN in the perfect crystal": "4 N at 2.02–2.05 Å, 4.0 μB, and metastable, as freeing carriers to a band gains 0.11 eV"}}, "charge_levels": {"about": "Transitions between the charges that count, in eV above the perfect crystal's valence edge, so with no shallow, hydrogen-like ones. HSE06 has only the charges that r²SCAN makes stable, or nearly so, in or near its gap, at the core or in the crystal. The core's are given only within the window in which the clean core stays neutral, as judged by the clean array's bands and by opening a bond to trap two carriers, with like trials of one.", "r²SCAN": {"crystal's_gap": 2.37, "in_the_perfect_crystal": {"+1/0": 0.01}, "window": [1.14, 1.99], "at_the_core": {"+1/0": 1.33, "0/−1": 1.82}, "binding_eV_with_the_Fermi_level_at_the_window's_ends": [1.05, 1.03]}, "HSE06": {"crystal's_gap": 3.21, "in_the_perfect_crystal": {"0/−1": 2.73}, "window": [1.6, 2.8], "at_the_core": {"+1/0": 2.18, "0/−1": 2.33}, "binding_eV_with_the_Fermi_level_at_the_window's_ends": [1.09, 0.92]}}, "by_place": {"about": "r²SCAN's binding at each unlike place that it relaxed, with the charge 0 there and in the perfect crystal.", "columns": ["x from the core's middle (Å)", "y", "the clean site's volume (% over the crystal's)", "nearest atoms", "binding (eV)"], "rows": [[-1.3, -0.2, 12.8, "3 N at 1.81–1.89 Å, with 3 μB, for 5 in the crystal", 0.86], [-1.3, -0.2, 12.8, "3 N + 1 Ga at 1.88–2.34 Å, with 3 μB, for 5 in the crystal", 0.53], [1.4, -0.2, 13.2, "3 N + 1 Ga at 1.88–2.34 Å, with 3 μB, for 5 in the crystal", 0.52], [-2.1, 1.1, 4.9, "4 N at 1.98–2.05 Å", 0.3], [0.1, 3.7, 14.3, "4 N at 1.99–2.09 Å", 0.22], [-1.4, -1.8, -6.1, "4 N at 1.91–1.98 Å", 0.12], [-13.5, 0.7, 0.1, "4 N at 1.96–1.97 Å", 0.0, "between the dislocations"], [0.1, -4.7, -6.9, "4 N at 1.90–1.93 Å", -0.04]]}, "structures_in_r²SCAN": {"about": "Of the main states. Atoms are given in Å from the guest, with z along the line, and at the core y normal to {1-100}. The crystal's nearest neighbours are 1.95 Å apart. A Löwdin charge depends on its basis, and suits only a comparison of the two places.", "clean_core": {"period_ang": 5.18, "in_5.18_ang_of_line": {"rings_of_3_4_5_or_7_atoms": {"4": 1, "5": 2, "7": 2}, "atoms_without_their_four_usual_neighbours": {"Ga bonded to 1 Ga and 3 N": 2, "N bonded to 3 Ga and 1 N": 2}}, "shortest_and_longest_bonds_ang": {"Ga–N": [1.87, 2.1], "Ga–Ga": [2.23, 2.23], "N–N": [1.57, 1.57]}, "least_and_greatest_bond_angle_deg": [81, 135]}, "at_the_core": {"ang_from_the_core's_middle": 1.3, "side": "level with its middle", "clean_site's_Voronoi_volume_percent_over_the_crystal's": 12.8, "clean_site's_neighbours": {"Ga": 1, "N": 3}, "electron's_potential_energy_at_the_clean_site_over_the_far_atoms'_eV": 0.51, "nearest_atoms": "3 N at 1.87–1.96 Å", "ang_off_its_site": 0.33, "host_atoms_that_moved_over_0.3_bonds": 0, "Lowdin_charge_e": 1.28, "moment_added_to_the_cell_muB": 4.0, "guest's_Hirshfeld_moment_muB": 3.36, "charge_correction_eV": 0.06, "atoms": ["Fe 0.00 0.00 0.00", "N -0.99 1.39 -0.77", "N -0.09 -1.70 -0.80", "N 0.55 0.09 1.88", "Ga 2.44 0.06 -0.11", "Ga -2.69 0.49 -0.11", "N 2.11 0.09 1.83", "Ga -0.87 1.37 2.51", "Ga -1.65 -2.55 -0.11", "Ga -0.06 -1.71 2.52", "Ga 1.33 -2.76 -0.10", "Ga -0.83 1.34 -2.69", "N -2.56 0.48 1.85", "Ga -0.06 -1.69 -2.72", "Ga -0.52 3.17 -0.09", "N 2.74 -1.67 -0.79", "N -2.99 -1.34 -0.75", "N 0.54 0.07 -3.34"]}, "in_the_perfect_crystal": {"nearest_atoms": "4 N at 1.97 Å", "ang_off_its_site": 0.0, "host_atoms_that_moved_over_0.3_bonds": 0, "Lowdin_charge_e": 1.57, "moment_added_to_the_cell_muB": 5.0, "guest's_Hirshfeld_moment_muB": 3.91, "relaxation_volume_from_the_cell's_pressure_ang3": 0.9, "atoms": ["Fe 0.00 0.00 0.00", "N 1.61 -0.93 -0.64", "N -1.61 -0.93 -0.64", "N 0.00 1.86 -0.64", "N 0.00 0.00 1.97", "Ga 0.00 1.84 -2.59", "Ga 1.59 -0.92 -2.59", "Ga -1.59 -0.92 -2.59", "Ga 0.00 1.84 2.60", "Ga -1.59 -0.92 2.60", "Ga 1.60 -0.92 2.60", "Ga -1.59 2.76 0.00", "Ga 1.60 2.76 0.00", "Ga -3.19 0.00 0.00", "Ga 3.19 0.00 0.00", "Ga -1.59 -2.76 0.00", "Ga 1.59 -2.76 0.00", "N 0.00 0.00 -3.23"]}}, "run_times": ["r²SCAN relaxation of the host alone in the dipole's cell, with a search for lower electronic states, in our DFT code (680 atoms): 716 s on 32 vCPUs (AMD EPYC).", "a search of a defect's sites and shapes, with the learned potential PET-OMat, 2 runs (672 to 680 atoms): 155 to 342 s each on 16 vCPUs (AMD EPYC).", "r²SCAN relaxation of the defect in the dipole's cell, with a search for lower electronic states, in our DFT code, 13 runs (680 atoms): 2,553 to 5,843 s each on 32 vCPUs (AMD EPYC, Intel Xeon).", "relaxations with a learned potential, and not DFT, 6 runs (672 to 680 atoms): 4 to 12 s each on one shared H100.", "r²SCAN relaxation of the defect in the dipole's cell, with a search for lower electronic states, in our DFT code, 3 runs (680 atoms): 111 to 189 s each on one H100.", "r²SCAN relaxation of the host after the guest has left, in the dipole's cell, with a search for lower electronic states, in our DFT code (680 atoms): 2,358 s on 32 vCPUs (AMD EPYC).", "HSE06 single point of the defect in the dipole's cell, with a search for lower electronic states, in our DFT code, 2 runs (680 atoms): 202 to 218 s each on one H200.", "HSE06 single point of the host alone in the dipole's cell, with a search for lower electronic states, in our DFT code (680 atoms): 82 s on one H200.", "HSE06 single point of the defect in the dipole's cell, with a search for lower electronic states, in our DFT code (680 atoms): 206 s on one H100.", "r²SCAN relaxation of carriers that the clean core traps, in the dipole's cell, with a search for lower electronic states, in our DFT code, 8 runs (680 atoms): 849 to 7,930 s each on 32 vCPUs (AMD EPYC, Intel Xeon).", "HSE06 single point of carriers that the clean core traps, in the dipole's cell, with a search for lower electronic states, in our DFT code (680 atoms): 81 s on one H200.", "HSE06 single point of carriers that the clean core traps, in the dipole's cell, with a search for lower electronic states, in our DFT code, which lacked memory, which ended unfinished, 2 runs: 1,115 to 1,373 s each on 60 vCPUs (Intel Xeon).", "HSE06 single point of carriers that the clean core traps, in the dipole's cell, with a search for lower electronic states, in our DFT code (680 atoms): 106 s on one H100.", "HSE06 single point of carriers that the clean core traps, in the dipole's cell, with a search for lower electronic states, in our DFT code (680 atoms): 3,462 s on 32 vCPUs (Intel Xeon).", "dielectric-dependent r²SCAN hybrid single point of the defect in the dipole's cell, with a search for lower electronic states, in our DFT code (680 atoms): 265 s on one H200.", "dielectric-dependent r²SCAN hybrid single point of the host alone in the dipole's cell, with a search for lower electronic states, in our DFT code (680 atoms): 101 s on one H200.", "r²SCAN relaxation of the host alone in the perfect supercell, with a search for lower electronic states, in our DFT code (672 atoms): 531 s on 32 vCPUs (AMD EPYC).", "r²SCAN relaxation of the defect in the perfect supercell, with a search for lower electronic states, in our DFT code, 3 runs (672 atoms): 2,688 to 4,487 s each on 32 vCPUs (AMD EPYC, Intel Xeon).", "HSE06 single point of the defect in the perfect supercell, with a search for lower electronic states, in our DFT code (672 atoms): 302 s on one H100.", "HSE06 single point of the host alone in the perfect supercell, with a search for lower electronic states, in our DFT code (672 atoms): 81 s on one H100.", "HSE06 single point of the defect in the perfect supercell, with a search for lower electronic states, in our DFT code, 2 runs (672 atoms): 195 to 440 s each on one H200.", "dielectric-dependent r²SCAN hybrid single point of the defect in the perfect supercell, with a search for lower electronic states, in our DFT code (672 atoms): 263 s on one H100.", "dielectric-dependent r²SCAN hybrid single point of the host alone in the perfect supercell, with a search for lower electronic states, in our DFT code (672 atoms): 99 s on one H200."]}